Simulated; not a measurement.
{"pair": "Cl–Sb", "atomic_numbers": [17, 51], "series": ["Short-range repulsion between Cl and another atom", "Short-range repulsion between Sb and another atom"], "about": "The energy of two neutral atoms as they're pushed together, over that of the separate atoms in the same method. It sets how an ion scatters and slows in plasma etching, sputtering and implantation. Each value is that of the lowest electronic state found with the nuclei at rest. A real collision can be too fast to stay in that state, and can eject electrons, and in a solid the neighbours change the last few eV.", "method": "All-electron calculations in PySCF, spin-unrestricted, with scalar relativity (spin-free X2C), Gaussian nuclei, density fitting and no spin–orbit coupling. The basis is Dyall's uncontracted all-electron triple-zeta one, to which we added even-tempered diffuse functions, and d and f functions in its gaps. It has no counterpoise correction. Of the functionals, r²SCAN is the main one, and only ωB97M-V has a term for dispersion.", "search": "At each distance r²SCAN searched the spins and the numbers of filled σ, π, δ and φ orbitals, in the like double-zeta basis, with real orbitals and the symmetry C2v. It moved one electron at a time, tried the neighbouring distances' configurations and orbitals, and tried opposite spins on the two atoms. The other methods ranked up to twelve of its configurations within 2 eV of its lowest, in that basis. Its own lowest few and each of theirs were then run in the triple-zeta basis, where each method gives its lowest. They all start from r²SCAN's orbitals, so they can miss a state that it puts higher or lacks, as where Hartree–Fock would part the two spins further, or slide into another of the same symmetry. No solution's stability was tested, so one may be a saddle point, and too high. For each free atom, up to eight within 2 eV were run in every method. A d-block atom was also run from every high-spin filling of its s and d orbitals, and of their hybrids. Under about 100 eV, Hartree–Fock then made a like search of its own for the pair, and gives the lower of its two results. MP2 and CCSD(T) weren't run on that search's states.", "correlated_methods": "CCSD(T) is unrestricted MP2 in the triple-zeta basis, plus the difference between CCSD(T) and MP2 in the double-zeta one, without its highest empty orbitals. For the pair it's the lowest over the configurations that are lowest in r²SCAN, ωB97M-V or MP2. A run with an amplitude over 0.6 has broken down, and isn't counted, for the pair or for an atom. CCSD(T) also needs the same Hartree–Fock determinant in both bases. So under 100 eV it isn't given where a jump in the difference between their MP2 correlation energies suggests otherwise, as at about 0.2% of points. MP2 and CCSD(T) correlate the outer 22 of the 68 electrons, and are given only at distances where a gap still lies between those and the rest. In MP2 tests of four heavy pairs that freeze shallow shells, that raised the repulsion by up to 4% at 20 to 110 eV, and by up to 16% at a few eV.", "formulas": "ZBL, Kr–C and Molière aren't calculations of this pair. They're the general screened Coulomb formulas that simulators of sputtering and implantation use, with the last two on Firsov's screening length, as in SDTrimSP's manual (Mutzke et al., report IPP 2019-02).", "numerical_checks": "A sample of 89 pairs was searched again, about twice as widely. Atoms with open d shells are the hardest to search, and there is one such atom in 39 of those pairs, and two in 14. Of the sample's 1845 distances, the second search was over 0.05 eV lower at 5 (at worst by 0.08 eV, for Mg–La at 2.2 Å, or 4% of its energy of 2.11 eV), and the first at 4 (at worst by 0.12 eV, for Br–Zr at 2 Å, or 7.1% of its energy of -1.67 eV). At 24 test geometries of 12 pairs, a much finer grid, exact integrals on the same density, and dropping fewer nearly dependent functions each moved r²SCAN's repulsion by at most 0.004 eV, and at most 0.7%.", "lab_check": "This sort of pair hasn't been checked against measurements, which we have only for pairs of noble gases. Pairs of noble gases missed our check against 26 curves of 14 pairs, which were fitted to the scattering of fast beams between 1954 and 1974, and mostly come from one review (Leonas, Sov. Phys. Usp. 15, 266 (1973)). At the middles of those curves, from 0.4 to 78 eV, r²SCAN's closest approach is off by a mean 5.4% (the mark was 5%, the signed mean is +3.7% and the worst 13%), CCSD(T)'s by 5.4% and the ZBL formula's by 9.7%. In its changes between pairs, of a mean 0.61 Å, r²SCAN is off by 21% (the mark was a third), with the right sign in 219 of the 222 over 0.1 Å.", "free_atoms_in_r²SCAN": {"Cl": {"spin": 1, "highest_filled_level_eV": -8.44}, "Sb": {"spin": 3, "highest_filled_level_eV": -5.83}}, "energies_eV": [{"distance_Å": 0.25, "r²SCAN": 9075.6, "LDA": 9052.7, "PBE0": 9071.2, "ωB97M-V": 9076.3, "Hartree–Fock": 9090.1, "ZBL": 9131.0, "Kr–C": 8912.9, "Molière": 8918.6}, {"distance_Å": 0.3, "r²SCAN": 6062.2, "LDA": 6041.7, "PBE0": 6058.7, "ωB97M-V": 6063.1, "Hartree–Fock": 6078.4, "ZBL": 5926.2, "Kr–C": 5818.4, "Molière": 6028.9}, {"distance_Å": 0.35, "r²SCAN": 4122.9, "LDA": 4106.0, "PBE0": 4120.4, "ωB97M-V": 4123.8, "Hartree–Fock": 4137.8, "ZBL": 4014.2, "Kr–C": 3955.4, "Molière": 4265.1}, {"distance_Å": 0.4, "r²SCAN": 2893.8, "LDA": 2879.2, "PBE0": 2892.1, "ωB97M-V": 2894.9, "Hartree–Fock": 2907.2, "MP2": 2899.9, "CCSD(T)": 2901.4, "ZBL": 2811.5, "Kr–C": 2773.5, "Molière": 3115.5}, {"distance_Å": 0.45, "r²SCAN": 2101.1, "LDA": 2088.7, "PBE0": 2099.8, "ωB97M-V": 2102.4, "Hartree–Fock": 2112.5, "MP2": 2107.5, "CCSD(T)": 2108.2, "ZBL": 2022.8, "Kr–C": 1993.6, "Molière": 2328.9}, {"distance_Å": 0.5, "r²SCAN": 1570.3, "LDA": 1559.5, "PBE0": 1569.1, "ωB97M-V": 1571.7, "Hartree–Fock": 1580.8, "MP2": 1576.1, "CCSD(T)": 1576.7, "ZBL": 1487.7, "Kr–C": 1462.8, "Molière": 1770.8}, {"distance_Å": 0.6, "r²SCAN": 932.6, "LDA": 923.8, "PBE0": 931.5, "ωB97M-V": 933.2, "Hartree–Fock": 941.3, "MP2": 936.6, "CCSD(T)": 937.2, "ZBL": 847.5, "Kr–C": 827.7, "Molière": 1061.4}, {"distance_Å": 0.7, "r²SCAN": 555.7, "LDA": 549.1, "PBE0": 554.7, "ωB97M-V": 556.2, "Hartree–Fock": 561.4, "MP2": 557.3, "CCSD(T)": 557.9, "ZBL": 508.7, "Kr–C": 493.3, "Molière": 657.5}, {"distance_Å": 0.8, "r²SCAN": 340.8, "LDA": 335.8, "PBE0": 340.2, "ωB97M-V": 341.3, "Hartree–Fock": 345.4, "MP2": 341.4, "CCSD(T)": 342.0, "ZBL": 317.4, "Kr–C": 305.7, "Molière": 416.6}, {"distance_Å": 0.9, "r²SCAN": 218.8, "LDA": 214.8, "PBE0": 218.4, "ωB97M-V": 219.3, "Hartree–Fock": 222.9, "MP2": 219.0, "CCSD(T)": 219.7, "ZBL": 204.0, "Kr–C": 195.0, "Molière": 268.3}, {"distance_Å": 1.0, "r²SCAN": 145.6, "LDA": 142.2, "PBE0": 145.3, "ωB97M-V": 146.0, "Hartree–Fock": 149.4, "MP2": 145.7, "CCSD(T)": 146.3, "ZBL": 134.4, "Kr–C": 127.3, "Molière": 175.0}, {"distance_Å": 1.1, "r²SCAN": 98.55, "LDA": 95.67, "PBE0": 98.35, "ωB97M-V": 98.9, "Hartree–Fock": 102.2, "MP2": 98.66, "CCSD(T)": 99.25, "ZBL": 90.43, "Kr–C": 84.5, "Molière": 115.3}, {"distance_Å": 1.2, "r²SCAN": 66.59, "LDA": 64.06, "PBE0": 66.41, "ωB97M-V": 66.87, "Hartree–Fock": 69.93, "MP2": 66.69, "CCSD(T)": 67.23, "ZBL": 61.97, "Kr–C": 56.85, "Molière": 76.62}, {"distance_Å": 1.3, "r²SCAN": 44.17, "LDA": 41.97, "PBE0": 44.02, "ωB97M-V": 44.4, "Hartree–Fock": 47.19, "MP2": 44.26, "CCSD(T)": 44.75, "ZBL": 43.18, "Kr–C": 38.65, "Molière": 51.26}, {"distance_Å": 1.4, "r²SCAN": 28.39, "LDA": 26.5, "PBE0": 28.28, "ωB97M-V": 28.58, "Hartree–Fock": 31.07, "MP2": 28.49, "CCSD(T)": 28.9, "ZBL": 30.54, "Kr–C": 26.5, "Molière": 34.51}, {"distance_Å": 1.5, "r²SCAN": 17.43, "LDA": 15.81, "PBE0": 17.36, "ωB97M-V": 17.58, "Hartree–Fock": 19.8, "MP2": 17.55, "CCSD(T)": 17.89, "ZBL": 21.91, "Kr–C": 18.29, "Molière": 23.34}, {"distance_Å": 1.6, "r²SCAN": 9.945, "LDA": 8.54, "PBE0": 9.903, "ωB97M-V": 10.06, "Hartree–Fock": 12.07, "MP2": 10.09, "CCSD(T)": 10.37, "ZBL": 15.92, "Kr–C": 12.69, "Molière": 15.86}, {"distance_Å": 1.8, "r²SCAN": 1.589, "LDA": 0.491, "PBE0": 1.593, "ωB97M-V": 1.664, "Hartree–Fock": 3.379, "MP2": 1.795, "CCSD(T)": 1.978, "ZBL": 8.7, "Kr–C": 6.198, "Molière": 7.409}, {"distance_Å": 2.0, "r²SCAN": -1.893, "LDA": -2.811, "PBE0": -1.858, "ωB97M-V": -1.838, "Hartree–Fock": -0.276, "MP2": -1.635, "CCSD(T)": -1.518, "ZBL": 4.945, "Kr–C": 3.068, "Molière": 3.504}, {"distance_Å": 2.2, "r²SCAN": -3.094, "LDA": -3.907, "PBE0": -3.039, "ωB97M-V": -3.042, "Hartree–Fock": -1.561, "MP2": -2.8, "CCSD(T)": -2.729, "ZBL": 2.9, "Kr–C": 1.536, "Molière": 1.674}], "closest_approach": {"about": "The turning point of a head-on collision with that energy in the centre-of-mass frame, by interpolating each method's energies.", "values": [{"energy_eV": 1, "distance_Å": {"r²SCAN": 1.824, "LDA": 1.78, "PBE0": 1.824, "ωB97M-V": 1.827, "Hartree–Fock": 1.906, "MP2": 1.833, "CCSD(T)": 1.84, "ZBL": 2.628, "Kr–C": 2.325, "Molière": 2.341}, "formulas'_errors_in_%_of_r²SCAN's_distance": {"ZBL": 44.1, "Kr–C": 27.5, "Molière": 28.3}, "of_the_methods_but_Hartree–Fock": {"spread_in_%_of_r²SCAN's_distance": 3.3, "against_ZBL": "all stop the atoms closer together"}}, {"energy_eV": 3, "distance_Å": {"r²SCAN": 1.751, "LDA": 1.717, "PBE0": 1.751, "ωB97M-V": 1.754, "Hartree–Fock": 1.814, "MP2": 1.757, "CCSD(T)": 1.764, "ZBL": 2.187, "Kr–C": 2.006, "Molière": 2.042}, "formulas'_errors_in_%_of_r²SCAN's_distance": {"ZBL": 24.9, "Kr–C": 14.6, "Molière": 16.6}, "of_the_methods_but_Hartree–Fock": {"spread_in_%_of_r²SCAN's_distance": 2.7, "against_ZBL": "all stop the atoms closer together"}}, {"energy_eV": 10, "distance_Å": {"r²SCAN": 1.599, "LDA": 1.576, "PBE0": 1.598, "ωB97M-V": 1.601, "Hartree–Fock": 1.635, "MP2": 1.602, "CCSD(T)": 1.606, "ZBL": 1.753, "Kr–C": 1.666, "Molière": 1.721}, "formulas'_errors_in_%_of_r²SCAN's_distance": {"ZBL": 9.6, "Kr–C": 4.2, "Molière": 7.6}, "of_the_methods_but_Hartree–Fock": {"spread_in_%_of_r²SCAN's_distance": 1.9, "against_ZBL": "all stop the atoms closer together"}}, {"energy_eV": 30, "distance_Å": {"r²SCAN": 1.388, "LDA": 1.374, "PBE0": 1.387, "ωB97M-V": 1.389, "Hartree–Fock": 1.408, "MP2": 1.389, "CCSD(T)": 1.392, "ZBL": 1.405, "Kr–C": 1.367, "Molière": 1.436}, "formulas'_errors_in_%_of_r²SCAN's_distance": {"ZBL": 1.2, "Kr–C": -1.5, "Molière": 3.4}, "of_the_methods_but_Hartree–Fock": {"spread_in_%_of_r²SCAN's_distance": 1.3, "against_ZBL": "all stop the atoms closer together"}}, {"energy_eV": 100, "distance_Å": {"r²SCAN": 1.096, "LDA": 1.089, "PBE0": 1.096, "ωB97M-V": 1.097, "Hartree–Fock": 1.106, "MP2": 1.097, "CCSD(T)": 1.098, "ZBL": 1.074, "Kr–C": 1.058, "Molière": 1.135}, "formulas'_errors_in_%_of_r²SCAN's_distance": {"ZBL": -2.0, "Kr–C": -3.4, "Molière": 3.5}, "of_the_methods_but_Hartree–Fock": {"spread_in_%_of_r²SCAN's_distance": 0.8, "against_ZBL": "all stop the atoms farther apart"}}, {"energy_eV": 300, "distance_Å": {"r²SCAN": 0.828, "LDA": 0.824, "PBE0": 0.827, "ωB97M-V": 0.828, "Hartree–Fock": 0.831, "MP2": 0.828, "CCSD(T)": 0.829, "ZBL": 0.812, "Kr–C": 0.804, "Molière": 0.874}, "formulas'_errors_in_%_of_r²SCAN's_distance": {"ZBL": -1.9, "Kr–C": -2.9, "Molière": 5.6}, "of_the_methods_but_Hartree–Fock": {"spread_in_%_of_r²SCAN's_distance": 0.5, "against_ZBL": "all stop the atoms farther apart"}}, {"energy_eV": 1000, "distance_Å": {"r²SCAN": 0.586, "LDA": 0.585, "PBE0": 0.586, "ωB97M-V": 0.587, "Hartree–Fock": 0.588, "MP2": 0.587, "CCSD(T)": 0.587, "ZBL": 0.569, "Kr–C": 0.566, "Molière": 0.612}, "formulas'_errors_in_%_of_r²SCAN's_distance": {"ZBL": -2.9, "Kr–C": -3.5, "Molière": 4.4}, "of_the_methods_but_Hartree–Fock": {"spread_in_%_of_r²SCAN's_distance": 0.5, "against_ZBL": "all stop the atoms farther apart"}}, {"energy_eV": 3000, "distance_Å": {"r²SCAN": 0.3947, "LDA": 0.3939, "PBE0": 0.3946, "ωB97M-V": 0.3947, "Hartree–Fock": 0.3953, "ZBL": 0.3906, "Kr–C": 0.3886, "Molière": 0.4063}, "formulas'_errors_in_%_of_r²SCAN's_distance": {"ZBL": -1.0, "Kr–C": -1.5, "Molière": 2.9}, "of_the_methods_but_Hartree–Fock": {"spread_in_%_of_r²SCAN's_distance": 0.2, "against_ZBL": "all stop the atoms farther apart"}}]}, "momentum_transfer_cross_section": {"about": "The classical scattering integral of 1 − cos θ over the impact area, at that energy in the centre-of-mass frame, by our own quadrature. A calculated curve counts only where it's positive, so the pair's attraction is left out. The nuclear stopping is the energy that the moving atom loses to one at rest, integrated over the impact area, and so is that area times half its loss in a head-on collision. It's for the elements' mean masses, and leaves out electronic stopping.", "values": [{"energy_eV": 100, "area_Å²": {"r²SCAN": 4.48, "LDA": 4.41, "PBE0": 4.48, "ωB97M-V": 4.49, "Hartree–Fock": 4.57, "MP2": 4.48, "CCSD(T)": 4.5, "ZBL": 4.27, "Kr–C": 4.13, "Molière": 4.68}, "formulas'_errors_in_%_of_r²SCAN's_area": {"ZBL": -4.7, "Kr–C": -7.8, "Molière": 4.5}, "nuclear_stopping": {"Cl on Sb": {"energy_in_the_laboratory_eV": 129, "eV_Å²": {"r²SCAN": 202.0, "ZBL": 193.0}}, "Sb on Cl": {"energy_in_the_laboratory_eV": 443, "eV_Å²": {"r²SCAN": 694.0, "ZBL": 662.0}}}}, {"energy_eV": 300, "area_Å²": {"r²SCAN": 2.65, "LDA": 2.62, "PBE0": 2.65, "ωB97M-V": 2.65, "Hartree–Fock": 2.68, "MP2": 2.65, "CCSD(T)": 2.65, "ZBL": 2.52, "Kr–C": 2.46, "Molière": 2.89}, "formulas'_errors_in_%_of_r²SCAN's_area": {"ZBL": -5.0, "Kr–C": -7.0, "Molière": 9.0}, "nuclear_stopping": {"Cl on Sb": {"energy_in_the_laboratory_eV": 387, "eV_Å²": {"r²SCAN": 358.0, "ZBL": 340.0}}, "Sb on Cl": {"energy_in_the_laboratory_eV": 1330, "eV_Å²": {"r²SCAN": 1230.0, "ZBL": 1170.0}}}}, {"energy_eV": 1000, "area_Å²": {"r²SCAN": 1.37, "LDA": 1.36, "PBE0": 1.36, "ωB97M-V": 1.37, "Hartree–Fock": 1.37, "MP2": 1.37, "CCSD(T)": 1.37, "ZBL": 1.29, "Kr–C": 1.27, "Molière": 1.51}, "formulas'_errors_in_%_of_r²SCAN's_area": {"ZBL": -5.6, "Kr–C": -7.0, "Molière": 10.2}, "nuclear_stopping": {"Cl on Sb": {"energy_in_the_laboratory_eV": 1291, "eV_Å²": {"r²SCAN": 616.0, "ZBL": 582.0}}, "Sb on Cl": {"energy_in_the_laboratory_eV": 4435, "eV_Å²": {"r²SCAN": 2120.0, "ZBL": 2000.0}}}}, {"energy_eV": 3000, "area_Å²": {"r²SCAN": 0.66, "LDA": 0.657, "PBE0": 0.66, "ωB97M-V": 0.66, "Hartree–Fock": 0.663, "ZBL": 0.636, "Kr–C": 0.63, "Molière": 0.716}, "formulas'_errors_in_%_of_r²SCAN's_area": {"ZBL": -3.6, "Kr–C": -4.6, "Molière": 8.5}, "nuclear_stopping": {"Cl on Sb": {"energy_in_the_laboratory_eV": 3873, "eV_Å²": {"r²SCAN": 893.0, "ZBL": 861.0}}, "Sb on Cl": {"energy_in_the_laboratory_eV": 13304, "eV_Å²": {"r²SCAN": 3070.0, "ZBL": 2960.0}}}}]}, "electronic_states": {"about": "In r²SCAN. The screening is the energy as a share of the bare nuclei's repulsion. The spin is the excess of electrons with one spin over those with the other, or 2S. Where S² is well over S(S + 1), the determinant mixes several spin states, and its spin needn't be the true ground state's. Other methods' spins are given where their lowest configuration's differs. A dipole is positive if the second atom's end is. The next configuration's energy is over the lowest's, and is given only where one that was run lies within 1 eV. It has to differ in its numbers of σ, π, δ or φ electrons, or of doubly filled orbitals.", "values": [{"distance_Å": 0.25, "screening": 0.182, "electrons": "28 σ, 28 π, 12 δ", "spin": 0, "S²": 0.0, "highest_filled_level_eV": -3.18, "dipole_D": 3.45, "starts_tried": 7}, {"distance_Å": 0.3, "screening": 0.146, "electrons": "28 σ, 28 π, 12 δ", "spin": 0, "S²": 0.0, "highest_filled_level_eV": -2.98, "dipole_D": 4.64, "next_configuration_eV": 0.46, "starts_tried": 13}, {"distance_Å": 0.35, "screening": 0.116, "electrons": "28 σ, 28 π, 12 δ", "spin": 0, "S²": 0.0, "highest_filled_level_eV": -2.28, "dipole_D": -3.87, "starts_tried": 15}, {"distance_Å": 0.4, "screening": 0.0927, "electrons": "28 σ, 28 π, 12 δ", "spin": 0, "S²": 0.0, "highest_filled_level_eV": -1.02, "dipole_D": -3.45, "spin_in_other_methods": {"Hartree–Fock": 2}, "starts_tried": 16}, {"distance_Å": 0.45, "screening": 0.0757, "electrons": "28 σ, 29 π, 11 δ", "spin": 2, "S²": 2.0, "highest_filled_level_eV": -2.1, "dipole_D": -3.01, "spin_in_other_methods": {"Hartree–Fock": 4}, "next_configuration_eV": 0.96, "starts_tried": 23}, {"distance_Å": 0.5, "screening": 0.0629, "electrons": "28 σ, 30 π, 10 δ", "spin": 4, "S²": 6.01, "highest_filled_level_eV": -3.16, "dipole_D": -3.41, "starts_tried": 21}, {"distance_Å": 0.6, "screening": 0.0448, "electrons": "30 σ, 29 π, 9 δ", "spin": 2, "S²": 2.02, "highest_filled_level_eV": -3.08, "dipole_D": -1.58, "starts_tried": 22}, {"distance_Å": 0.7, "screening": 0.0312, "electrons": "30 σ, 30 π, 8 δ", "spin": 2, "S²": 2.01, "highest_filled_level_eV": -3.57, "dipole_D": -1.14, "next_configuration_eV": 0.75, "starts_tried": 15}, {"distance_Å": 0.8, "screening": 0.0218, "electrons": "30 σ, 30 π, 8 δ", "spin": 2, "S²": 2.01, "highest_filled_level_eV": -3.61, "dipole_D": -0.56, "starts_tried": 14}, {"distance_Å": 0.9, "screening": 0.0158, "electrons": "30 σ, 30 π, 8 δ", "spin": 2, "S²": 2.01, "highest_filled_level_eV": -3.68, "dipole_D": -0.82, "starts_tried": 14}, {"distance_Å": 1.0, "screening": 0.0117, "electrons": "30 σ, 30 π, 8 δ", "spin": 2, "S²": 2.01, "highest_filled_level_eV": -3.77, "dipole_D": -1.43, "starts_tried": 14}, {"distance_Å": 1.1, "screening": 0.00868, "electrons": "30 σ, 30 π, 8 δ", "spin": 2, "S²": 2.01, "highest_filled_level_eV": -3.83, "dipole_D": -2.04, "starts_tried": 14}, {"distance_Å": 1.2, "screening": 0.0064, "electrons": "30 σ, 30 π, 8 δ", "spin": 2, "S²": 2.01, "highest_filled_level_eV": -3.88, "dipole_D": -2.46, "starts_tried": 10}, {"distance_Å": 1.3, "screening": 0.0046, "electrons": "30 σ, 30 π, 8 δ", "spin": 2, "S²": 2.01, "highest_filled_level_eV": -3.93, "dipole_D": -2.63, "starts_tried": 10}, {"distance_Å": 1.4, "screening": 0.00318, "electrons": "30 σ, 30 π, 8 δ", "spin": 2, "S²": 2.01, "highest_filled_level_eV": -4.02, "dipole_D": -2.57, "starts_tried": 10}, {"distance_Å": 1.5, "screening": 0.00209, "electrons": "30 σ, 30 π, 8 δ", "spin": 2, "S²": 2.01, "highest_filled_level_eV": -4.14, "dipole_D": -2.34, "starts_tried": 10}, {"distance_Å": 1.6, "screening": 0.00127, "electrons": "30 σ, 30 π, 8 δ", "spin": 2, "S²": 2.01, "highest_filled_level_eV": -4.3, "dipole_D": -1.98, "starts_tried": 8}, {"distance_Å": 1.8, "screening": 0.000229, "electrons": "30 σ, 30 π, 8 δ", "spin": 2, "S²": 2.01, "highest_filled_level_eV": -4.66, "dipole_D": -1.06, "starts_tried": 8}, {"distance_Å": 2.0, "screening": -0.000303, "electrons": "30 σ, 30 π, 8 δ", "spin": 2, "S²": 2.01, "highest_filled_level_eV": -5.04, "dipole_D": 0.01, "starts_tried": 8}, {"distance_Å": 2.2, "screening": -0.000545, "electrons": "30 σ, 30 π, 8 δ", "spin": 2, "S²": 2.01, "highest_filled_level_eV": -5.42, "dipole_D": 1.13, "starts_tried": 10}]}, "convergence_with_the_basis": [{"distance_Å": 0.4, "r²SCAN_eV": {"double_zeta": 2923.6, "triple_zeta": 2893.8, "quadruple_zeta": 2888.4}, "triple_over_quadruple_in_%": 0.2}, {"distance_Å": 0.8, "r²SCAN_eV": {"double_zeta": 345.7, "triple_zeta": 340.8, "quadruple_zeta": 340.2}, "triple_over_quadruple_in_%": 0.2}, {"distance_Å": 1.4, "r²SCAN_eV": {"double_zeta": 28.87, "triple_zeta": 28.39, "quadruple_zeta": 28.29}, "triple_over_quadruple_in_%": 0.4}, {"distance_Å": 1.8, "r²SCAN_eV": {"double_zeta": 1.752, "triple_zeta": 1.589, "quadruple_zeta": 1.545}, "triple_over_quadruple_in_%": 2.9}], "against_VASP": {"about": "How close VASP's PAW files can come. These are other runs than those above: r²SCAN without spin and with Fermi smearing of 0.3 eV, for the pair and its atoms, so that both codes treat spin and occupations alike. The values are free energies. VASP had its PBE-made files, a cubic box of 11 Å and the stated cutoff. Its error is against PySCF with all electrons, and includes those of its frozen cores, its overlapping spheres, its cutoff and its box, and that of PySCF's basis. The box's reached 3.5% in tests with Cs, at 3 eV. VASP's error is given as a percentage only where the all-electron repulsion is over 3 eV. A null is a run that didn't converge or finish, as VASP's may not where its spheres overlap far.", "values": [{"distance_Å": 0.9, "all_electrons_eV": 218.4, "VASP_eV": {"Cl and Sb at 400 eV": 199.1, "Cl_h and Sb_sv_GW at 900 eV": 193.9}, "error_in_%": {"Cl and Sb at 400 eV": -8.8, "Cl_h and Sb_sv_GW at 900 eV": -11.2}}, {"distance_Å": 1.0, "all_electrons_eV": 145.1, "VASP_eV": {"Cl and Sb at 400 eV": 151.6, "Cl_h and Sb_sv_GW at 900 eV": 136.4}, "error_in_%": {"Cl and Sb at 400 eV": 4.4, "Cl_h and Sb_sv_GW at 900 eV": -6.0}}, {"distance_Å": 1.1, "all_electrons_eV": 98.12, "VASP_eV": {"Cl and Sb at 400 eV": 110.9, "Cl_h and Sb_sv_GW at 900 eV": 95.99}, "error_in_%": {"Cl and Sb at 400 eV": 13.0, "Cl_h and Sb_sv_GW at 900 eV": -2.2}}, {"distance_Å": 1.2, "all_electrons_eV": 66.15, "VASP_eV": {"Cl and Sb at 400 eV": 76.77, "Cl_h and Sb_sv_GW at 900 eV": 65.85}, "error_in_%": {"Cl and Sb at 400 eV": 16.0, "Cl_h and Sb_sv_GW at 900 eV": -0.5}}, {"distance_Å": 1.3, "all_electrons_eV": 43.73, "VASP_eV": {"Cl and Sb at 400 eV": 50.59, "Cl_h and Sb_sv_GW at 900 eV": 43.62}, "error_in_%": {"Cl and Sb at 400 eV": 15.7, "Cl_h and Sb_sv_GW at 900 eV": -0.3}}, {"distance_Å": 1.4, "all_electrons_eV": 27.95, "VASP_eV": {"Cl and Sb at 400 eV": 31.9, "Cl_h and Sb_sv_GW at 900 eV": 27.79}, "error_in_%": {"Cl and Sb at 400 eV": 14.1, "Cl_h and Sb_sv_GW at 900 eV": -0.6}}, {"distance_Å": 1.5, "all_electrons_eV": 16.99, "VASP_eV": {"Cl and Sb at 400 eV": 19.12, "Cl_h and Sb_sv_GW at 900 eV": 16.83}, "error_in_%": {"Cl and Sb at 400 eV": 12.5, "Cl_h and Sb_sv_GW at 900 eV": -1.0}}, {"distance_Å": 1.6, "all_electrons_eV": 9.507, "VASP_eV": {"Cl and Sb at 400 eV": 10.61, "Cl_h and Sb_sv_GW at 900 eV": 9.376}, "error_in_%": {"Cl and Sb at 400 eV": 11.6, "Cl_h and Sb_sv_GW at 900 eV": -1.4}}, {"distance_Å": 1.8, "all_electrons_eV": 1.168, "VASP_eV": {"Cl and Sb at 400 eV": 1.415, "Cl_h and Sb_sv_GW at 900 eV": 1.092}}, {"distance_Å": 2.0, "all_electrons_eV": -2.288, "VASP_eV": {"Cl and Sb at 400 eV": -2.264, "Cl_h and Sb_sv_GW at 900 eV": -2.332}}, {"distance_Å": 2.2, "all_electrons_eV": -3.46, "VASP_eV": {"Cl and Sb at 400 eV": -3.482, "Cl_h and Sb_sv_GW at 900 eV": -3.488}}]}, "run_times": ["a free atom's levels in PySCF, in r²SCAN and then Hartree–Fock, to choose its frozen core, 2 runs (1 atoms): 2 to 17 s each on 16 vCPUs (AMD EPYC).", "all-electron runs of a free atom in PySCF: a search of its configurations in r²SCAN, and then LDA, PBE0, ωB97M-V, Hartree–Fock, MP2 and CCSD(T), 2 runs (1 atoms): 6 to 137 s each on 16 vCPUs (AMD EPYC).", "all-electron runs of the pair at each distance in PySCF: a search of its configurations in r²SCAN, and then LDA, PBE0, ωB97M-V, Hartree–Fock, MP2 and CCSD(T) (2 atoms): 1,123 s on 32 vCPUs (AMD EPYC).", "a search of the pair's configurations, in all-electron Hartree–Fock in PySCF (2 atoms): 344 s on 16 vCPUs (AMD EPYC).", "all-electron r²SCAN single points without spin in PySCF, of the pair and its atoms (2 atoms): 88 s on 16 vCPUs (AMD EPYC)."]}